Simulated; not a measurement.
{"formula": "Fr2RbYbCl6", "space_group": "Fm-3m", "property": "band gap", "method": {"name": "HSE06, without phonons or spin–orbit coupling", "program": "dft", "known_error": "We have no test on such magnets, and in our tests on 44 magnetic insulators of 3d metals HSE06 missed the measured gap by 0.7 eV on average."}, "notes": ["The least direct gap is taken within one spin.", "Spin–orbit coupling, which is left out, splits a partly filled f shell, and may change this gap markedly.", "The remaining notes are on the crystal's structure and ground state.", "Nearly all the compounds of Fr from which the hull is built are copies of like elements' compounds, so a missing competing phase is likelier than usual.", "r²SCAN binds trivalent Yb too weakly, by about 0.6 eV for each Yb atom beyond its usual error, and divalent YbCl₂ by 0.4, in our tests against measurement. It also puts Yb's filled 4f levels too high, which narrows the gap of a compound of divalent Yb or closes it.", "r²SCAN+rVV10 can choose the wrong magnetic order, or give one to a crystal that really has none."], "caution": "The crystal's structure or ground state is in some doubt; see the notes after the results.", "structure": {"cell": {"a": 11.258}, "sites": [["Fr", "8c", 0.25, 0.25, 0.25], ["Rb", "4a", 0, 0, 0], ["Yb", "4b", 0.5, 0.5, 0.5], ["Cl", "24e", 0.2706, 0, 0]], "relaxed_in": "r²SCAN+rVV10", "starting_structure": "a guess, made by putting other elements into another crystal's structure, with its cell estimated from like compounds, by learned potentials and a fit to DFT's volumes"}, "values": {"band_gap_eV": 3.89, "gap_type": "indirect, but nearly direct", "valence_top_at": "Γ", "conduction_bottom_at": "L", "least_direct_gap_eV": 3.92, "least_direct_gap_at": "Γ", "band_gap_with_spin_orbit_eV": null}, "ground_state": {"method": "r²SCAN+rVV10", "program": "dft", "energy_above_hull_meV_per_atom": 17, "band_gap_eV": 0.8, "band_gap_with_spin_orbit_eV": 0.66, "magnetic_order": "ferromagnetic", "kind_of_order_is_decided_in_this_method": false}, "notes_on_the_results": {"notes": ["Both edges belong to the minority spin.", "HSE06 with spin–orbit coupling isn't set up here for magnets. The change that the coupling makes in r²SCAN+rVV10 would leave a gap of 3.75 eV, but what it does to this partly filled shell there needn't hold in HSE06.", "The remaining notes are on the crystal's structure and ground state.", "The magnetic order is undecided, since the lowest states are too close to rank with confidence. The spins lie 7.9 Å or more apart and hardly couple, so they would be paramagnetic at all but the lowest temperatures.", "A distortion to a lower symmetry strains the crystal by up to 1.5%, which is averaged out in the structure that is given."]}, "run_times": {"this_property": ["HSE06 single point with band energies (10 atoms, 3×3×3 k-mesh, bands at 3 k-points, spin-polarised): 3.0 min on 32 vCPUs (Intel Xeon)."]}}